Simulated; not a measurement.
{"formula": "C3H5N9O3", "space_group": "P2_1", "property": "spin–orbit splittings at the band edges", "method": {"name": "r²SCAN with spin–orbit coupling", "program": "dft", "known_error": "In our tests on 11 semiconductors with no atom heavier than tellurium, r²SCAN's split-off energies were typically 5% under the measured ones (in Carrier and Wei, arXiv:cond-mat/0403409), while its gaps are usually too narrow, and its spin splittings have had only one test against measurement (Sakano et al., arXiv:1205.3005)."}, "notes": ["The bands, and so the gap, were made self-consistent with spin–orbit coupling, with no atom moved.", "Coordinates of k are in the reciprocal axes of the conventional cell.", "The remaining notes are on the crystal's structure and ground state.", "In a crystal of molecules, the gap in r²SCAN+rVV10 was typically 35 to 45% narrower than by G₀W₀ in our tests."], "structure": {"cell": {"a": 6.232, "b": 4.868, "c": 12.835, "beta": 101.87}, "sites": [["C", "2a", 0.1464, 0, 0.2187], ["C", "2a", 0.2299, 0.2518, 0.4744], ["C", "2a", 0.3503, 0.0016, 0.176], ["H", "2a", 0.0128, 0.882, 0.9814], ["H", "2a", 0.0143, 0.1023, 0.1635], ["H", "2a", 0.0962, 0.791, 0.2324], ["H", "2a", 0.1473, 0.0948, 0.9295], ["H", "2a", 0.4267, 0.568, 0.1556], ["O", "2a", 0.0081, 0.0673, 0.9508], ["O", "2a", 0.2455, 0.4279, 0.6394], ["O", "2a", 0.4324, 0.0579, 0.6241], ["N", "2a", 0.0589, 0.3835, 0.3248], ["N", "2a", 0.0975, 0.4491, 0.4253], ["N", "2a", 0.1694, 0.1515, 0.3182], ["N", "2a", 0.2792, 0.0608, 0.4102], ["N", "2a", 0.309, 0.2449, 0.588], ["N", "2a", 0.3742, 0.364, 0.8883], ["N", "2a", 0.3718, 0.6299, 0.885], ["N", "2a", 0.453, 0.7813, 0.1492], ["N", "2a", 0.4577, 0.2214, 0.1544]], "relaxed_in": "r²SCAN+rVV10", "starting_structure": "a measured one from the Crystallography Open Database"}, "values": {"r²SCAN_gap_without_the_coupling_eV": 3.57, "r²SCAN_gap_with_the_coupling_eV": 3.57, "valence_top_at": "near k = (0.12, 0, −0.17)", "conduction_bottom_at": "near k = (0, 0.46, 0.25)", "valence_spin_splitting_meV": 2, "conduction_spin_splitting_meV": 1}, "ground_state": {"method": "r²SCAN+rVV10", "program": "dft", "energy_above_hull_meV_per_atom": 467, "magnetic_order": "none"}, "notes_on_the_results": {"notes": ["Without the coupling, neither edge is a threefold level that lies clear of the other bands, so no split-off energy is given.", "Spins at the valence edge: the band's two branches lie 2.1 meV apart. The edge lies 0.138 Å⁻¹ from Γ, where time reversal makes them meet, and 7.7 meV higher than the band there. That is more than the splitting, so the edge has been moved by something else, and no linear coefficient describes it.", "Spins at the conduction edge: the band's two branches lie within 1 meV of each other. The edge lies 0.136 Å⁻¹ from the zone-boundary point k = (0, 0.5, 0), where time reversal makes them meet, and 8.2 meV lower than the band there. That is more than the splitting, so the edge has been moved by something else, and no linear coefficient describes it."]}, "run_times": {"this_property": ["r²SCAN single point (40 atoms, 32 k-points): 17 s on 4 vCPUs (AMD EPYC).", "r²SCAN single point (40 atoms, 96 k-points): 15 s on 16 vCPUs (AMD EPYC).", "r²SCAN single point with band energies, 3 runs (40 atoms, 32 k-points): from 11 s (bands at 17 k-points) to 30 s (bands at 90 k-points) on 16 vCPUs (AMD EPYC), summing to 70 s.", "r²SCAN+SOC single point with band energies (40 atoms, 32 k-points, with a search for the band edges over many further k-points): 1.8 min on 16 vCPUs (AMD EPYC).", "Together these used 52 vCPU-minutes."]}}